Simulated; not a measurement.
{"formula": "Fe4Al13", "space_group": "C2/m", "property": "sound speeds, the Debye temperature, and rough estimates of the thermal conductivity", "method": {"name": "Christoffel's equation for sound, starting from the crystal as relaxed in PBE+D3", "program": "dft", "run_in": "PBE+D3", "by_quantity": ["Debye temperature, longitudinal speed of sound, transverse speed of sound: PBE+D3, from the elastic constants"], "in_general": "The elastic constants, from strained cells in the ground state's own method, give the speeds and the Debye temperature. Cahill's model gives the conductivity of a glass, and Slack's formula a rough one for the crystal, with no scattering calculated and the anharmonicity guessed from Poisson's ratio. In our test on 51 measured crystals, with r²SCAN's elastic constants, Slack's was typically off by a factor of 2.6, either way. The ground state's own program gives the stresses. Our own scripts fit the elastic constants to them, and apply the published formulas."}, "caution": "Some of these results are doubtful; see the notes after them.", "values": {"longitudinal_sound_speed_of_a_polycrystal_in_km/s": 7.78, "shear_sound_speed_of_a_polycrystal_in_km/s": 4.56, "Debye_mean_of_the_sound_speeds_in_km/s": 5.04, "highest_sound_speed_in_any_direction_in_km/s": 8.25, "lowest_sound_speed_in_any_direction_in_km/s": 4.16, "acoustic_impedance_of_a_polycrystal_in_MRayl": 31.4, "Debye_temperature_from_the_elastic_constants_in_K": 624, "least_lattice_thermal_conductivity_at_300_K_by_Cahill's_model_in_W/(m_K)": 1.27, "lattice_thermal_conductivity_at_300_K_by_Slack's_formula_in_W/(m_K)": null}, "structure": {"cell": {"a": 15.278, "b": 7.931, "c": 12.285, "beta": 107.69}, "sites": [["Fe", "4i", 0.0978, 0, 0.5152], ["Fe", "4i", 0.0985, 0, 0.8759], ["Fe", "4i", 0.4095, 0, 0.5124], ["Fe", "4i", 0.4151, 0, 0.1174], ["Fe", "8j", 0.1806, 0.2948, 0.2223], ["Al", "2a", 0, 0, 0], ["Al", "4h", 0, 0.2498, 0.5], ["Al", "4i", 0.0204, 0, 0.6701], ["Al", "4i", 0.1767, 0, 0.2189], ["Al", "4i", 0.1939, 0, 0.7272], ["Al", "4i", 0.2596, 0, 0.541], ["Al", "4i", 0.2632, 0, 0.9633], ["Al", "4i", 0.4138, 0, 0.7122], ["Al", "4i", 0.4264, 0, 0.9199], ["Al", "4i", 0.4344, 0, 0.3267], ["Al", "8j", 0.0081, 0.2329, 0.17], ["Al", "8j", 0.1323, 0.2114, 0.3905], ["Al", "8j", 0.1371, 0.2181, 0.022], ["Al", "8j", 0.1783, 0.2814, 0.8345], ["Al", "8j", 0.1856, 0.2834, 0.6108]], "relaxed_in": "PBE+D3", "starting_structure": "a calculated one from the Materials Project"}, "notes_on_the_results": {"notes": ["Sound, from the elastic constants by the DFT code's PBE+D3: in a polycrystal 7.78 km/s lengthwise and 4.56 in shear, from a bulk modulus of 132 GPa, a shear modulus of 83.8 GPa and a density of 4.03 g/cm³. Its acoustic impedance is 31.4 MRayl.", "The three waves' speeds in km/s are 7.99, 4.60 and 4.54 along a; 7.71, 4.54 and 4.16 along b; 8.24, 4.61 and 4.20 along c. Over all directions they range from 4.16 to 8.25.", "Debye temperature: 624 K, from a mean speed of 5.04 km/s, which is over the single crystal's directions and weights the slowest waves most.", "Cahill's model gives 1.27 W/(m K) at 300 K for the conductivity that its lattice would have as a glass, which is roughly the least that it could have.", "In PBE+D3 it is a metal, whose electrons carry and scatter heat, so Slack's estimate is left out.", "A strain moves atoms by up to 0.07 Å, so a constant may depend on the strain's size."]}, "run_times": {"this_calculation": ["PBE+D3 relaxation in a fixed cell for the elastic constants, 9 runs (51 atoms, 245 k-points): from 3.1 min (4 steps) to 22 min (6 steps) on 16 vCPUs, summing to 84 min.", "PBE+D3 single point for the elastic constants (51 atoms, 245 k-points): 47 s on 16 vCPUs (AMD EPYC).", "Together these used 22 vCPU-hours."]}}